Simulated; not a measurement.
{"formula": "ScCuSb2", "space_group": "P4/nmm", "property": "relaxed structure and formation energy", "method": {"name": "r²SCAN", "program": "dft", "known_error": "On compounds other than oxides and halides in our tests, it missed measured formation enthalpies by 0.06 eV per atom and volumes by 1.6% on average. Its competing phases and elements may have used any of our builds. Put on one zero, their energies agreed within 0.13 meV per atom in nine of ten, but about one magnetic run in fifty ended in another state."}, "notes": ["A learned potential took the relaxation's first steps, and DFT finished it. No distortion of lower symmetry was looked for, except any that an order of spins or orbitals brings, so the crystal may be unstable against one.", "The values with spin–orbit coupling rest on a further run, with no atom moved. All the others leave it out.", "The hull is built from a list of measured and predicted phases of these elements, in the same method. Most of those were relaxed by a learned potential and then loosely by DFT, which in a few left the potential's cell as it was.", "In our tests the cohesive energies of 22 transition metals missed by 0.4 eV per atom on average, and a compound carries its elements' errors in proportion.", "The states at the Fermi level are averaged over about 0.1 eV.", "A label such as Sb1 counts that element's sites, in the structure's order.", "The formation energy is relative to hcp Sc (ferromagnetic in r²SCAN, unlike the real metal; the moments lower that metal by about 40 meV per Sc atom), fcc Cu and rhombohedral Sb.", "Our list of phases has no other structure of this formula, so none was compared."], "values": {"formation_energy_eV_per_atom": -0.503, "energy_above_hull_meV_per_atom": 57, "cohesive_energy_eV_per_atom": 3.76, "band_gap_eV": 0.0, "states_at_fermi_level_per_eV_per_atom": 0.33, "unenhanced_sommerfeld_coefficient_mJ_per_K2_per_mol_of_atoms": 0.79, "density_g_per_cm3": 6.97, "volume_Å3_per_atom": 20.98, "magnetic_order": "none", "formation_energy_with_spin_orbit_eV_per_atom": -0.502, "band_gap_with_spin_orbit_eV": 0.0, "states_at_fermi_level_with_spin_orbit_per_eV_per_atom": 0.32, "dimensions_of_bonding": 3, "is_polar": false, "nearest_neighbours_Å": {"Cu–Sb": 2.64, "Sb–Sb": 2.96, "Sc–Sb": 3.08}, "neighbours": {"Sc": "8 Sb (4 at 3.08 and 4 at 3.14 Å) and 4 Cu at 3.22 Å [distorted cuboctahedron]", "Cu": "4 Sb at 2.64 Å, 4 Cu at 2.96 Å and 4 Sc at 3.22 Å [distorted cuboctahedron]", "Sb1": "4 Sb at 2.96 Å and 4 Sc at 3.14 Å", "Sb2": "4 Cu at 2.64 Å and 4 Sc at 3.08 Å"}, "lowest_mixture_of_other_formulas": [{"formula": "ScSb", "space_group": "Fm-3m", "share_of_atoms": 0.5, "formation_energy_eV_per_atom": -1.121, "structure_is_from": "the Materials Project"}, {"formula": "Cu", "share_of_atoms": 0.25}, {"formula": "Sb", "share_of_atoms": 0.25}], "energy_above_that_mixture_meV_per_atom": 57}, "structure": {"origin_choice": 2, "cell": {"a": 4.188, "c": 9.57}, "sites": [["Sc", "2c", 0.25, 0.25, 0.2558], ["Cu", "2a", 0.75, 0.25, 0], ["Sb", "2b", 0.75, 0.25, 0.5], ["Sb", "2c", 0.25, 0.25, 0.8323]], "relaxed_in": "r²SCAN", "before_relaxation": {"source": "a calculated one from the Alexandria database", "space_group": "P4/nmm", "origin_choice": 2, "cell": {"a": 4.239, "c": 9.432}, "sites": [["Sc", "2c", 0.25, 0.25, 0.2533], ["Cu", "2a", 0.75, 0.25, 0], ["Sb", "2b", 0.75, 0.25, 0.5], ["Sb", "2c", 0.25, 0.25, 0.8283]]}}, "notes_on_the_results": {"notes": ["The relaxed crystal is itself among the listed phases, one built by analogy with a form of LuCuSb₂.", "No lower state came from starting with parallel spins."]}, "run_times": {"relaxation_and_ground_state": ["The learned potential PET-MAD, first guess at the structure, which DFT may not use (8 atoms): 8 s on 4 vCPUs (AMD EPYC).", "r²SCAN single point, 5 runs (8 atoms): from 6 s (196 k-points, light settings) to 14 s (576 k-points) on 4 vCPUs (AMD EPYC), summing to 52 s.", "r²SCAN relaxation (8 atoms, 256 k-points, 5 steps): 17 s on 4 vCPUs (AMD EPYC).", "r²SCAN relaxation (8 atoms, 576 k-points, 5 steps): 14 s on 16 vCPUs (AMD EPYC).", "r²SCAN single point with band energies (8 atoms, 256 k-points, bands at 144 k-points): 20 s on 4 vCPUs (AMD EPYC).", "r²SCAN single point with density of states (8 atoms, 147 k-points, 1,176-point k-mesh for the density of states): 14 s on 4 vCPUs (AMD EPYC).", "r²SCAN+SOC single point with density of states (8 atoms, 147 k-points, 1,176-point k-mesh for the density of states): 15 s on 16 vCPUs (AMD EPYC).", "Together these used 15 vCPU-minutes."]}}